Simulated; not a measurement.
{"formula": "Rb3Y3HfSe8", "space_group": "R-3m", "property": "relaxed structure and formation energy", "method": {"name": "r²SCAN+rVV10", "program": "dft"}, "notes": ["A learned potential took the relaxation's first steps, and DFT finished it. No distortion of lower symmetry was looked for, except any that an order of spins or orbitals brings, so the crystal may be unstable against one.", "The values with spin–orbit coupling rest on a further run, with no atom moved. All the others leave it out.", "The hull is built from a list of measured and predicted phases of these elements, in the same method. Most of those were relaxed by a learned potential and then loosely by DFT, which in a few left the potential's cell as it was.", "In our tests the cohesive energies of 22 transition metals missed by 0.4 eV per atom on average, and a compound carries its elements' errors in proportion.", "A label such as Se1 counts that element's sites, in the structure's order.", "The formation energy is relative to bcc Rb, hcp Y (ferromagnetic in r²SCAN+rVV10, unlike the real metal; the moments lower that metal by about 40 meV per Y atom), hcp Hf and trigonal Se.", "Our list of phases has no other structure of this formula, so none was compared.", "The gap in r²SCAN+rVV10 is typically 20 to 30% too narrow, by our tests.", "With spin–orbit coupling a gap in r²SCAN+rVV10 is usually too narrow, so it needn't be nearer the real one than the gap without."], "structure": {"cell": {"a": 8.183, "c": 24.142}, "sites": [["Rb", "9d", 0.5, 0, 0.5], ["Y", "9e", 0.5, 0, 0], ["Hf", "3a", 0, 0, 0], ["Se", "6c", 0, 0, 0.2675], ["Se", "18h", 0.1581, 0.8419, 0.0633]], "relaxed_in": "r²SCAN+rVV10", "before_relaxation": {"source": "a calculated one from the Alexandria database", "space_group": "R-3m", "cell": {"a": 8.26, "c": 24.492}, "sites": [["Rb", "9d", 0.5, 0, 0.5], ["Y", "9e", 0.5, 0, 0], ["Hf", "3a", 0, 0, 0], ["Se", "6c", 0, 0, 0.268], ["Se", "18h", 0.1577, 0.8423, 0.0627]]}}, "values": {"formation_energy_eV_per_atom": -1.936, "energy_above_hull_meV_per_atom": 7, "cohesive_energy_eV_per_atom": 4.86, "band_gap_eV": 1.88, "gap_is_direct": true, "least_direct_gap_eV": 1.88, "density_g_per_cm3": 4.74, "volume_Å3_per_atom": 31.11, "magnetic_order": "none", "formation_energy_with_spin_orbit_eV_per_atom": -1.935, "band_gap_with_spin_orbit_eV": 1.73, "least_direct_gap_with_spin_orbit_eV": 1.73, "dimensions_of_bonding": 3, "is_polar": false, "nearest_neighbours_Å": {"Hf–Se": 2.71, "Y–Se": 2.85, "Rb–Se": 3.39}, "neighbours": {"Rb": "6 Se (2 at 3.39 and 4 at 3.40 Å)", "Y": "6 Se (2 at 2.85 and 4 at 2.87 Å) [YSe₆ octahedron, angles 83 to 97°]", "Hf": "6 Se at 2.71 Å [HfSe₆ octahedron]", "Se1": "3 Y at 2.85 Å and 3 Rb at 3.39 Å", "Se2": "1 Hf at 2.71 Å, 2 Y at 2.87 Å and 2 Rb at 3.40 Å"}, "lowest_mixture_of_other_formulas": [{"formula": "RbYSe2", "space_group": "R-3m", "share_of_atoms": 0.8, "formation_energy_eV_per_atom": -2.043, "structure_is_by_analogy": true}, {"formula": "HfSe2", "space_group": "P-3m1", "share_of_atoms": 0.2, "formation_energy_eV_per_atom": -1.545, "structure_is_from": "the Materials Project"}], "energy_above_that_mixture_meV_per_atom": 7}, "notes_on_the_results": {"notes": ["Through its 6 Se, Y shares edges with 4 Y and 2 Hf. Through its 6 Se, Hf shares edges with 6 Y. That count leaves out Rb.", "The relaxed crystal is itself among the listed phases, one from Alexandria.", "No moments survive from a start with parallel spins.", "The band gap is direct, at Γ."], "on_the_method": {"known_error": "On compounds with a large volume per atom in our tests, it missed measured formation enthalpies by 0.06 eV per atom and volumes by 1.7% on average. Its competing phases and elements may have used any of our builds. Put on one zero, their energies agreed within 0.13 meV per atom in nine of ten, but about one magnetic run in fifty ended in another state."}}, "run_times": {"relaxation_and_ground_state": ["The learned potential PET-MAD, first guess at the structure, which DFT may not use (15 atoms): 14 s on 4 vCPUs (AMD EPYC).", "r²SCAN+rVV10 single point, 3 runs (15 atoms): from 9 s (16 k-points) to 26 s (108 k-points) on 4 vCPUs (Intel Xeon), summing to 57 s.", "r²SCAN+rVV10 relaxation (15 atoms, 25 k-points, 5 steps): 9 s on 16 vCPUs (Intel Xeon).", "r²SCAN+rVV10 single point with band energies (15 atoms, 25 k-points, bands at 35 k-points): 7 s on 16 vCPUs (Intel Xeon).", "r²SCAN+rVV10 single point with band energies (15 atoms, 25 k-points, bands at 3 k-points): 16 s on 4 vCPUs (Intel Xeon).", "r²SCAN+rVV10+SOC single point with band energies, 2 runs (15 atoms, 16 k-points): 10 s (bands at 7 k-points) and 13 s (with a search for the band edges over many further k-points) on 16 vCPUs.", "Together these used 16 vCPU-minutes."]}}